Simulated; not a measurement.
{"formula": "YRh2", "space_group": "Fd-3m", "property": "relaxed structure and ground state", "method": {"name": "rVV10", "program": "VASP 6.6.1", "in_general": "The crystal is relaxed with density functional theory in VASP, a plane-wave PAW code, using rVV10, a nonlocal van der Waals functional, with spin. DFT starts from a learned potential's guess (PET-MAD or PET-OMat) where that lies near the starting structure, and from the starting structure too where the guess goes far. A few collinear magnetic orders are tried wherever a moment survives, and the relaxation keeps the starting symmetry unless such an order lowers it. All this is at 0 K, for perfectly ordered crystals, without zero-point energy, spin–orbit coupling or a Hubbard U. VASP gives the energies, forces and stresses, and our own optimiser moves the atoms and the cell, with the stress corrected for the finite cutoff."}, "values": {"volume_Å3_per_atom": 18.33, "density_g_per_cm3": 8.9, "formation_energy_eV_per_atom": -0.729, "band_gap_eV": 0.0, "magnetic_order": "none"}, "structure": {"origin_choice": 2, "cell": {"a": 7.605}, "sites": [["Y", "8a", 0.125, 0.125, 0.125], ["Rh", "16d", 0.5, 0.5, 0.5]], "relaxed_in": "rVV10", "starting_structure": "a measured one from the Crystallography Open Database", "before_relaxation": {"space_group": "Fd-3m", "origin_choice": 2, "cell": {"a": 7.488}, "sites": [["Y", "8a", 0.125, 0.125, 0.125], ["Rh", "16d", 0.5, 0.5, 0.5]]}}, "measured": ["Measured at an unlisted temperature: a = 7.488 Å (Transactions of the American Society for Metals 53, 479, 1961; COD 1537870). The relaxed volume is 4.8% larger."], "notes_on_the_results": {"notes": ["Relaxed YRh₂: space group Fd-3m, 6 atoms in the primitive cell, 18.33 Å³ per atom, 8.90 g/cm³", "Neighbours: Y has 12 Rh at 3.15 Å and 4 Y at 3.29 Å. Rh has 6 Rh at 2.69 Å and 6 Y at 3.15 Å [icosahedron].", "Formation energy: −0.729 eV per atom, from hcp Y (space group P6_3/mmc) and fcc Rh (space group Fm-3m).", "Magnetism: no moments. No lower state came from starting with parallel spins.", "Band gap (rVV10): none, so it is a metal. The density of states at the Fermi level, averaged over about 0.1 eV, is 0.55 per eV per atom."]}, "run_times": {"this_calculation": ["VASP, rVV10 single point, 4 runs (6 atoms): from 35 s (6×6×6 k-mesh, light settings) to 1.7 min (432 k-points) on 16 vCPUs, summing to 3.9 min.", "The learned potential PET-OMat, finite-difference Hessian to precondition DFT's relaxation (6 atoms): 12 s on 4 vCPUs (AMD EPYC).", "VASP, rVV10 relaxation (6 atoms, 6×6×6 k-mesh, 3 steps): 2.0 min on 16 vCPUs (Intel Xeon).", "VASP, rVV10 single point with band energies (6 atoms, 432 k-points, bands at 45 k-points): 1.7 min on 16 vCPUs (Intel Xeon).", "Together these used 2.0 vCPU-hours."]}}